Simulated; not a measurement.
{"formula": "CaInSb", "space_group": "I4/mmm", "property": "plasma frequency and Fermi velocity", "method": {"name": "r²SCAN+rVV10", "program": "The DFT code and BoltzTraP2 26.3.1", "known_error": "In our tests on 28 metals, its plasma frequencies missed the measured ones by 13% in the median and were mostly too high, most of all in the magnets Fe and FeSn, at 1.7 and 2.6 times the measured."}, "notes": ["BoltzTraP2 interpolated the bands from 759 irreducible k-points. The sums over the Fermi surface are at 300 K, without spin–orbit coupling. The plasma frequency is Drude's, unscreened. All electrons are taken to have one mean free path λ, which isn't calculated. Correlations that make electrons heavier are left out."], "caution": "The crystal's structure or ground state is in some doubt; see the notes after the results.", "values": {"plasma_frequency_eV": 3.59, "rms_fermi_velocity_1e5_m_per_s": 4.59, "resistivity_times_mean_free_path_1e-16_ohm_m2": 19.2, "lowest_plasma_frequency_eV": 2.96, "highest_plasma_frequency_eV": 3.87, "resistivity_times_mean_free_path_along_best_axis_1e-16_ohm_m2": 17.1, "resistivity_times_mean_free_path_along_worst_axis_1e-16_ohm_m2": 25.5}, "structure": {"cell": {"a": 4.537, "c": 16.533}, "sites": [["Ca", "4e", 0, 0, 0.1618], ["In", "4c", 0, 0.5, 0], ["Sb", "4e", 0, 0, 0.3539]], "relaxed_in": "r²SCAN+rVV10", "starting_structure": "a calculated one from the Alexandria database"}, "ground_state": {"method": "r²SCAN+rVV10", "program": "dft", "energy_above_hull_meV_per_atom": 112, "magnetic_order": "none"}, "notes_on_the_results": {"notes": ["The plasma frequency is 3.87 eV in the ab plane and 2.96 along c, with a root mean square of 3.59. On their own k-mesh, these sums have 0.66 states per eV and atom at the Fermi level.", "The resistivity times λ is 17.1 × 10⁻¹⁶ Ω m² in the ab plane and 25.5 along c, with a harmonic mean of 19.2.", "The remaining notes are on the crystal's structure and ground state.", "The crystal lies 112 meV per atom above another structure of this formula, one from Alexandria in space group Cmcm."]}, "run_times": {"this_property": ["r²SCAN+rVV10 single point with band energies, 2 runs (6 atoms, 243 k-points): 14 s (bands at 48 k-points) and 16 s (bands at 117 k-points) on 4 vCPUs (Intel Xeon).", "r²SCAN+rVV10 single point with band energies, 5 runs (6 atoms, 243 k-points): from 7 s (bands at 320 k-points) to 12 s (bands at 759 k-points) on 16 vCPUs (Intel Xeon), summing to 47 s.", "BoltzTraP2, band interpolation and Boltzmann transport, 4 runs (6 atoms, 4 bands): from 4 s (48 irreducible k-points) to 7 s (759 irreducible k-points) on 4 vCPUs (AMD EPYC), summing to 20 s.", "Together these used 16 vCPU-minutes."]}}